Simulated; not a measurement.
{"formula": "TlInAs2O7", "space_group": "P-1", "property": "relaxed structure and formation energy", "method": {"name": "r²SCAN", "program": "our DFT code", "known_error": "On oxides and halides in our tests, it missed measured formation enthalpies by 0.07 eV per atom and volumes by 1% on average. Its competing phases and elements may have used any of our builds. Put on one zero, their energies agreed within 0.13 meV per atom in nine of ten, but about one magnetic run in fifty ended in another state."}, "notes": ["A learned potential took the relaxation's first steps, and DFT finished it. No distortion of lower symmetry was looked for, except any that an order of spins or orbitals brings, so the crystal may be unstable against one.", "The values with spin–orbit coupling rest on a further run, with no atom moved. All the others leave it out. In our tests on six compounds, our DFT code and VASP differed by 0.01 eV per atom on average in the coupling's effect on the formation energy.", "The hull is built from a list of measured and predicted phases of these elements, in the same method. Most of those were relaxed by a learned potential and then loosely by DFT, which in a few left the potential's cell as it was.", "Without spin–orbit coupling, which lowers free atoms of Tl, Pb, Bi and Po, the cohesive energy is too high.", "A label such as Tl1 counts that element's sites, in the structure's order.", "Our list of phases has no other structure of this formula, so none was compared.", "The gap in r²SCAN is typically 20 to 30% too narrow, by our tests."], "structure": {"cell": {"a": 7.842, "b": 8.641, "c": 10.551, "alpha": 88.75, "beta": 89.97, "gamma": 74.35}, "sites": [["Tl", "2i", 0.1529, 0.4599, 0.1783], ["Tl", "2i", 0.1811, 0.9406, 0.3188], ["In", "2i", 0.2358, 0.2309, 0.6015], ["In", "2i", 0.2378, 0.7383, 0.9053], ["As", "2i", 0.1269, 0.6691, 0.6017], ["As", "2i", 0.1572, 0.1486, 0.9267], ["As", "2i", 0.4325, 0.3271, 0.8579], ["As", "2i", 0.4496, 0.7974, 0.6323], ["O", "2i", 0.0081, 0.2866, 0.0079], ["O", "2i", 0.0104, 0.7807, 0.4823], ["O", "2i", 0.0756, 0.7776, 0.7339], ["O", "2i", 0.1069, 0.1739, 0.7719], ["O", "2i", 0.1025, 0.485, 0.6176], ["O", "2i", 0.1882, 0.9648, 0.9883], ["O", "2i", 0.2653, 0.4926, 0.8691], ["O", "2i", 0.3306, 0.9734, 0.5717], ["O", "2i", 0.3411, 0.2612, 0.4187], ["O", "2i", 0.3502, 0.6541, 0.5682], ["O", "2i", 0.3642, 0.1858, 0.9537], ["O", "2i", 0.3757, 0.6588, 0.0833], ["O", "2i", 0.4522, 0.7728, 0.7903], ["O", "2i", 0.4571, 0.2544, 0.7107]], "relaxed_in": "r²SCAN", "before_relaxation": {"source": "a calculated one from the Materials Project", "space_group": "P-1", "cell": {"a": 7.975, "b": 8.809, "c": 10.705, "alpha": 88.75, "beta": 89.99, "gamma": 74.31}, "sites": [["Tl", "2i", 0.1541, 0.4617, 0.1812], ["Tl", "2i", 0.182, 0.9422, 0.3158], ["In", "2i", 0.2365, 0.2311, 0.6021], ["In", "2i", 0.2383, 0.7386, 0.904], ["As", "2i", 0.1289, 0.6692, 0.5997], ["As", "2i", 0.1564, 0.1494, 0.927], ["As", "2i", 0.4327, 0.3269, 0.8584], ["As", "2i", 0.45, 0.7983, 0.6324], ["O", "2i", 0.0081, 0.2862, 0.0107], ["O", "2i", 0.0108, 0.7804, 0.4797], ["O", "2i", 0.077, 0.7785, 0.7323], ["O", "2i", 0.1032, 0.1778, 0.7718], ["O", "2i", 0.1046, 0.485, 0.6166], ["O", "2i", 0.1886, 0.9644, 0.9875], ["O", "2i", 0.266, 0.4932, 0.8697], ["O", "2i", 0.3305, 0.9748, 0.5726], ["O", "2i", 0.3392, 0.2592, 0.4177], ["O", "2i", 0.3525, 0.6554, 0.5644], ["O", "2i", 0.3642, 0.1858, 0.9553], ["O", "2i", 0.3728, 0.6611, 0.0841], ["O", "2i", 0.4556, 0.769, 0.791], ["O", "2i", 0.4583, 0.2528, 0.7106]]}}, "values": {"formation_energy_eV_per_atom": -1.462, "energy_above_hull_meV_per_atom": 0, "cohesive_energy_eV_per_atom": 4.2, "band_gap_eV": 3.87, "gap_is_direct": false, "least_direct_gap_eV": 3.89, "density_g_per_cm3": 5.61, "volume_Å3_per_atom": 15.64, "magnetic_order": "none", "formation_energy_with_spin_orbit_eV_per_atom": -1.443, "band_gap_with_spin_orbit_eV": 3.86, "least_direct_gap_with_spin_orbit_eV": 3.88, "dimensions_of_bonding": 3, "is_polar": false, "nearest_neighbours_Å": {"As–O": 1.66, "In–O": 2.1, "Tl–O": 2.75}, "neighbours": {"Tl1": "11 O at 2.79 to 3.48 Å", "Tl2": "6 O at 2.75 to 3.27 Å [4 more O at 3.49 to 3.57 Å]", "In1 and In2": "6 O at 2.10 to 2.19 Å [InO₆ octahedron, angles 81 to 105°]", "As1, As2, As3 and As4": "4 O at 1.66 to 1.78 Å [AsO₄ tetrahedron, angles 102 to 117°]", "O1": "1 As at 1.68 Å, 1 In at 2.19 Å (As–O–In 128°) and 2 Tl at 2.79 and 2.93 Å", "O2, O3 and O4": "1 As at 1.68 to 1.69 Å, 1 In at 2.15 to 2.18 Å (As–O–In 124 to 136°) and 2 Tl (1 at 2.75 to 2.87 and 1 at 3.19 to 3.32 Å)", "O5, O7, O8, O9, O12, O13 and O14": "1 As at 1.66 to 1.68 Å, 1 In at 2.12 to 2.18 Å (As–O–In 122 to 145°) and 1 Tl at 2.90 to 3.23 Å", "O6": "1 As at 1.66 Å and 1 In at 2.10 Å (As–O–In 132°)", "O10 and O11": "2 As at 1.76 to 1.78 Å (119 to 120° apart)"}, "shortest_distances_of_other_pairs_Å": {"Tl–As": 3.56, "Tl–In": 3.88}, "lowest_mixture_of_other_formulas": [{"formula": "InAsO4", "space_group": "Pbcn", "share_of_atoms": 0.545, "formation_energy_eV_per_atom": -1.599, "structure_is_from": "our own calculations"}, {"formula": "TlAsO3", "space_group": "R-3", "share_of_atoms": 0.455, "formation_energy_eV_per_atom": -1.251, "structure_is_by_analogy": true}], "energy_above_that_mixture_meV_per_atom": -22}, "measured": ["Measured: density 5.66 g/cm³ (triclinic, single crystal, calculated from X-ray cell)."], "notes_on_the_results": {"notes": ["Through its 11 O, Tl1 shares faces with 1 Tl and 2 In, edges with 1 In and 5 As, and corners with 2 Tl, 2 In and 2 As. Through its 6 O, Tl2 shares edges with 1 Tl, 2 In and 1 As, and corners with 2 Tl (Tl–O–Tl 93 to 102°), 2 In and 4 As. Through its 6 O, In1 shares edges with 3 Tl, and corners with 2 Tl and 6 As. Through its 6 O, In2 shares faces with 2 Tl, and corners with 2 Tl and 6 As. Through their 4 O, As1 and As2 each share edges with 2 Tl, and corners with 1 Tl, 3 In and 1 As (As–O–As 119 to 120°). Through its 4 O, As3 shares an edge with 1 Tl, and corners with 3 Tl, 3 In and 1 As (As–O–As 120°). Through its 4 O, As4 shares an edge with 1 Tl, and corners with 1 Tl, 3 In and 1 As (As–O–As 119°).", "The formation energy is relative to hcp Tl, tetragonal In, black As (not its usual form) and O₂ molecules.", "The relaxed crystal is itself among the listed phases, one from the Materials Project, and the Materials Project or the COD lists a sample in its space group.", "No moments survive from a start with parallel spins.", "The band gap is indirect, from a point near k = (0.54, 0.43, −0.07) to a point near k = (0.2, 0.06, −0.09). The least direct gap lies at a point near k = (0.2, 0.06, −0.09). Here k is in the reciprocal axes of the conventional cell."]}, "run_times": {"relaxation_and_ground_state": ["The learned potential PET-MAD, first guess at the structure, which DFT may not use (44 atoms): 19 s on 4 vCPUs (AMD EPYC).", "Our DFT code, r²SCAN single point, 2 runs (44 atoms): 8 s (12 k-points) and 22 s (18 k-points, spin-polarised) on 16 vCPUs (AMD EPYC).", "Our DFT code, r²SCAN relaxation, 2 runs (44 atoms): 28 s (60 k-points, 2 steps) and 32 s (18 k-points, 7 steps) on 16 vCPUs (AMD EPYC).", "Our DFT code, r²SCAN single point with band energies, 3 runs (44 atoms, 18 k-points): from 21 s (bands at 45 k-points) to 34 s (bands at 65 k-points) on 16 vCPUs (AMD EPYC), summing to 84 s.", "Our DFT code, r²SCAN+SOC single point with band energies (44 atoms, 12 k-points, bands at 16 k-points): 49 s on 16 vCPUs (AMD EPYC).", "Together these used 61 vCPU-minutes."]}}